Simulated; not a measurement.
{"step": "Ir(CH2CHCHCH2)(Cp)* + O* → Ir(Cp)* + CH2CHCHCH2O*", "abbreviations": {"Cp": "cyclopentadienyl, C5H5"}, "face": "Ir(211)", "about": "Part of a network of reactions for the thermal atomic layer deposition of Ir on itself. The slab was cut from the crystal at rev-vdW-DF2's lattice (a = 3.859 Å), and is 8.5 Å thick, with its lowest 50% of atoms held. It has (111) terraces three atoms wide, between (100) steps. In rev-vdW-DF2's tests of this slab with Cl, CO and an adatom, a finer k-mesh than the energies' moved an energy of adsorption by up to 0.008 eV (0.4%), a wider cell (where the site was the same) by 0.009 eV (0.5%), and more held layers by 0.02 eV (1.2%), where the percentages are of those energies' mean size.", "method": "Plane-wave PAW DFT in our DFT code. rev-vdW-DF2 made the structures and vibrations, from starts that learned potentials proposed, and r²SCAN+rVV10, optB88-vdW and RPBE are single points on those structures. optB88-vdW is close kin to rev-vdW-DF2, so their agreement shows little, and RPBE has no dispersion, so it binds large fragments too weakly. A star marks what is adsorbed. Each fragment is alone in its cell on a clean face, where a film that grows is crowded and rough. Energies are electronic, with no zero-point energy unless they say so. The slab is Ir120, with its lowest 60 atoms held, in a cell of 1.82 nm² by 27.5 Å, with a dipole correction. Its k-mesh is 2×2 shifted for structures and 2×2 shifted for energies, which are extrapolated from a Gaussian smearing of 0.2 eV. Each energy had a search for lower electronic states. rev-vdW-DF2's also tested for a magnet, and the other methods have spin only where it found one. Wavenumbers are with the slab held still, so by the reduced mass the stretch of a bond to one of its atoms is too low, by up to about half where that atom is much the lighter. Reactants and products are each at their lowest found, and apart, from runs that aren't among those timed here. For a metal complex that any cycle doses, a whole silane, H2, O2, O3 and N2O, that is only among the forms in which it lands from the gas. Atoms count as bonded within 1.22 times the sum of their covalent radii plus 0.1 Å, and hollows of different stacking aren't told apart.", "search": "The learned potential PET-MAD began 64 scans, and refined the lowest. Another learned potential climbed from 32 copies of the lowest tops. A second search began from a low pose of Ir(CH2CHCHCH2)(Cp)* that DFT had relaxed. DFT tried 2 of the lowest paths, and a lower one may exist. Moves between sites and conformers are taken to be faster than the step. One calculator jumped between all these structures, which is the likely cause of any warning on its trajectory's energy.", "known_errors": ["Against 15 barriers of small molecules on Ru, Rh, Ir and NiAl, derived from measurements (three are those of functionals that match molecular beams, one of them RPBE), the mean absolute error was 0.41 eV (46% of the mean size) in rev-vdW-DF2, 0.50 (55%) in r²SCAN+rVV10, 0.35 (39%) in optB88-vdW and 0.16 (18%) in RPBE. On average rev-vdW-DF2 put the 7 from the gas 0.56 eV (77%) too low, the 5 splittings on the surface 0.29 eV (31%) too low and the 3 recombinations 0.28 eV (22%) too high. In rev-vdW-DF2, 29 differences between them of over 0.2 eV (0.87 on average) were 58% off, and 86% had the right sign. So rev-vdW-DF2 missed our pass mark (0.2 eV and 25%, with differences under 50% off and 85% right in sign). RPBE met it. Trends between faces are barely tested. No measured case had a halogen, a precursor or a large ligand, or was on Mo or a silicide.", "In all 26 whole reactions that were checked against tabulated enthalpies (of metal halides, carbonyls and RuO₄), all four methods put the way from the gaseous precursor to the film too far uphill, by a mean 1.6 to 1.9 eV a molecule (47% to 57% of the mean size). Their spread doesn't show this error, and how it's shared among the steps is unknown.", "A random 162 steps were searched again on PET-MAD alone, about three times as hard and from another seed. In rev-vdW-DF2 its top was over 0.1 eV lower (about 14% of a typical barrier) in 24, and that much higher in 11. Only 10 of the lower ones were converged saddles that lead to the products, and those were at most 0.5 eV lower.", "As a test of the program alone, VASP made r²SCAN+rVV10 single points on the same structures for 1099 steps of smaller fragments without spin. Its barriers differed from our DFT code's by a mean 0.004 eV (0.6% of their mean size), and by at most 0.03."], "outcome": "On the lowest proposed path DFT couldn't converge this step's saddle, so the barrier is only an estimate, which may be too high or too low. The top is no stationary point: DFT relaxed it with its reacting coordinates held where PET-MAD's path was highest, and with springs on any other bond within the adsorbate that was about to part. Its distances from the slab were held too, as a first relaxation slid away from that point or was otherwise unsound. ", "reaction_energy_eV": {"rev-vdW-DF2": -1.05, "r²SCAN+rVV10": -1.02, "optB88-vdW": -1.09, "RPBE": -1.46, "range": "0.44 eV, 38% of their mean size (0.07 eV without RPBE)", "signs": "agree"}, "in_rev-vdW-DF2": {"apart": {"Ir(CH2CHCHCH2)(Cp)*": "Ir to 5 Ir; C to 1 Ir (×5)", "O*": "O to 2 Ir", "Ir(Cp)*": "Ir to 5 Ir; C to 1 Ir (×3)", "CH2CHCHCH2O*": "C to 1 Ir (×3); O to 1 Ir"}, "at_the_top": {"bonds_to_the_slab_Å": {"Ir1–Ir(s)": [2.49, 2.58, 2.79], "C2–Ir(s)": [2.16], "C9–Ir(s)": [2.17], "O22–Ir(s)": [2.0, 2.05, 2.13]}, "own_bonds_Å": {"C2–C5": 1.44, "C5–C7": 1.39, "C7–C9": 1.44, "Ir1–C12": 2.24, "Ir1–C14": 2.21, "C12–C14": 1.44, "Ir1–C16": 2.21, "C14–C16": 1.43, "Ir1–C18": 2.15, "C16–C18": 1.44, "Ir1–C20": 2.17, "C12–C20": 1.43, "C18–C20": 1.45}, "bader_charge_e": -0.49, "bader_charges_e": {"Ir1": 0.28, "C2": -0.12, "C5": -0.02, "C7": -0.02, "C9": -0.1, "C12": -0.08, "C14": -0.08, "C16": -0.07, "C18": -0.08, "C20": -0.08, "O22": -0.8}, "work_function_eV": {"clean": 5.53, "with_it": 4.57}, "d_band_centre_of_the_bonded_atoms_when_clean_eV": -2.1, "largest_move_of_a_slab_atom_Å": 0.21, "wavenumbers_cm-1": "162i 17i 39 52 63 74 80 112 126 174 246 296 315 327 339 358 372 388 486 488 538 549 553 697 769 794 796 798 822 831 855 889 904 907 922 977 977 988 990 1033 1039 1049 1054 1093 1169 1211 1237 1323 1328 1362 1383 1395 1413 1434 1451 2948 2966 3039 3042 3065 3081 3107 3111 3139 3147 3156"}}, "notes": ["Whatever has over nine atoms other than H is in a wider cell than the rest. Each energy is taken against its own cell's clean slab."], "run_times": ["a search for a fragment's poses with the learned potential PET-MAD (141 atoms): 1,799 s on 16 vCPUs (AMD EPYC).", "a search for a step's saddles with the learned potential PET-MAD, 2 runs (142 atoms): 9,650 to 9,697 s each on 16 vCPUs (AMD EPYC, Intel Xeon).", "rev-vdW-DF2 search for a saddle and its ends in our DFT code, with the learned potential PET-MAD choosing the steps, 2 runs (142 atoms): 2,452 to 25,625 s each on 16 vCPUs (AMD EPYC, Intel Xeon).", "rev-vdW-DF2 relaxation of a slab in our DFT code (120 atoms): 117 s on 16 vCPUs (AMD EPYC).", "rev-vdW-DF2 single point on a slab in our DFT code, with a search for lower electronic states, 3 runs (120 to 142 atoms): 104 to 699 s each on 16 vCPUs (AMD EPYC, Intel Xeon).", "r²SCAN+rVV10 single point on a slab in our DFT code, with a search for lower electronic states, 2 runs (120 to 142 atoms): 311 to 662 s each on 16 vCPUs (AMD EPYC, Intel Xeon).", "optB88-vdW single point on a slab in our DFT code, with a search for lower electronic states, 2 runs (120 to 142 atoms): 120 to 132 s each on 16 vCPUs (AMD EPYC).", "RPBE single point on a slab in our DFT code, with a search for lower electronic states, 2 runs (120 to 142 atoms): 76 to 258 s each on 16 vCPUs (AMD EPYC, Intel Xeon).", "searches for saddles and their ends with a learned potential, and not DFT (142 atoms): 49 s on one shared H100.", "rev-vdW-DF2 relaxation of a held top in our DFT code, with the learned potential PET-MAD choosing the steps (142 atoms): 491 s on 16 vCPUs (Intel Xeon).", "rev-vdW-DF2 force constants of an adsorbate by finite differences in our DFT code, 4 runs (142 atoms): 1,298 to 2,499 s each on 16 vCPUs (AMD EPYC)."]}